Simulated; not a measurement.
{"material": "amorphous Si₀.₆La₀.₄O₁.₈ on monolayer MoTe₂", "family": "amorphous insulators on monolayer channels", "design": {"channel": "MoTe2", "host": "Si", "guest": "La", "share": 0.4, "nitrogen": 0}, "what": "one periodic stack of amorphous Si₀.₆La₀.₄O₁.₈ and monolayer MoTe₂, with two interfaces", "formula": "La20Mo12H8O94Si30Te24", "method": "A stack is periodic, with one perfect trigonal prismatic sheet of 12 formula units between the two faces of a film of the insulator. The film was melted and quenched alone by the learned potential PET-MAD, with every mass set to 25 u, and four hydrogens on each face, which extra anions balance (two H₂O in an oxide). Restraints kept it within 21 Å, the anions apart, and each hydrogen on an anion near its face. That potential, with D3's dispersion, laid the sheet on the film and set the stack's height. Then r²SCAN+rVV10 relaxed its atoms for up to about eight steps at Γ, and r²SCAN at one other k-point lined up the sheet and the film's middle by the potentials at their atoms. The insulator's edges are medians over 6 cells of the glass alone, which PET-MAD quenched and r²SCAN relaxed. They are from PBE0 with 1/ε∞ of exact exchange, in one snapshot of PET-MAD's zero-point and 300 K vibrations. The sheet is cut from the 2H crystal, as r²SCAN+rVV10 relaxes that. Its edges are the free sheet's in HSE06, each moved as spin–orbit coupling moves r²SCAN's. The code is our DFT code, but for the crystal, the spin–orbit shifts and the glass's ε∞, which are VASP's.", "check_against_measurements": {"summary": "This method failed its check, against 20 barriers for holes by photoemission on MoS₂ and WS₂ of one or more layers. A change of insulator was 1.31 eV off (root mean square), where 0.5 was allowed and predicting no change gives 1.28. The values were 1.0 eV off, and the worst, one each of TiO₂ and ZnO, 2.5 eV. Three changes of channel on silica were 0.95 eV off, against 0.57. Six conduction edges by internal photoemission were from 0.4 eV too low to 1.4 eV too high. These figures are from before hydrogen was tethered to the anions in the melt. The channel's gap, which the barrier for electrons subtracts, is unchecked, as are the density, the permittivity and the bonds.", "properties": {}}, "caveats": ["The barriers rest on the dipoles of the film's faces, which the potential and the assumed amount of hydrogen set, and the standard errors leave that out. The potential feels no long-range field, and nothing keeps a film unpolarised. So a stack's barriers are for the film's middle, between faces whose own can differ by 2 eV. An insulator that is grown on a sheet may meet it quite differently, and its screening of the sheet's gap isn't included.", "A stack has a gap if r²SCAN gives it over 0.3 eV at its one k-point. The others are averaged in, and the mean is unsound if they are the majority.", "By our own rule, a cell is partly crystallised if its cations' strongest Bragg peak is over half a perfect crystal's. Glassy ones have 0.15 to 0.4 of it, and some lie between.", "The hybrid's gaps of these glasses can miss those of real films by about 2 eV either way. Silica's is 9.9 eV against a measured 8.9 (Afanas'ev and Stesmans, 2000).", "The quick quench leaves defects in some films, such as molecules of water, or silicon with under four anions."], "against_photoemission": "This very pair wasn't compared. In the check's SiO₂ on multilayer MoTe₂, the insulator's conduction edge over the channel's valence edge is 0.28 eV below one group's measured value. This design may miss by another amount.", "this_stack": {"electron_barrier_ev": 2.337, "hole_barrier_ev": 3.644, "r2scan_gap_at_one_k_point_ev": 1.505}, "mean_of_all_stacks": {"electron_barrier_ev": 2.613, "hole_barrier_ev": 3.368, "percent_with_a_gap": 100.0}, "partly_crystallised": false, "strongest_bragg_peak_of_the_cations": 0.177, "closest_pair_across_without_hydrogen": {"atoms": "Te–O", "angstrom": 3.15}, "hydrogens_on_no_anion": 0, "oxygens_with_two_or_more_hydrogens": 1, "silicons_with_under_four_anions": 0, "quench_ps": 14.1, "structure_from_learned_potential": {"lattice_angstrom": [[12.271, 0.0, 0.0], [-6.135, 10.627, 0.0], [0.0, 0.0, 26.161]], "sites_fractional": [["Mo", 0.1943, 0.6701, 0.0683], ["Te", 0.8629, 0.3397, 0.9977], ["Te", 0.8625, 0.3388, 0.135], ["Mo", 0.3626, 0.0081, 0.0671], ["Te", 0.032, 0.6746, 0.9995], ["Te", 0.0279, 0.6724, 0.1363], ["Mo", 0.194, 0.1713, 0.0664], ["Te", 0.8631, 0.8387, 0.9982], ["Te", 0.8612, 0.8382, 0.1357], ["Mo", 0.3614, 0.5068, 0.0664], ["Te", 0.0271, 0.1714, 0.9979], ["Te", 0.0289, 0.1718, 0.1352], ["Mo", 0.5312, 0.8384, 0.068], ["Te", 0.1944, 0.5064, 0.9978], ["Te", 0.1956, 0.5043, 0.1362], ["Mo", 0.5299, 0.338, 0.0656], ["Te", 0.1954, 0.0053, 0.9976], ["Te", 0.1964, 0.0077, 0.1359], ["Mo", 0.6957, 0.6716, 0.0663], ["Te", 0.3613, 0.3389, 0.9987], ["Te", 0.3632, 0.3391, 0.134], ["Mo", 0.8621, 0.0051, 0.0668], ["Te", 0.5294, 0.6731, 0.9981], ["Te", 0.5292, 0.6698, 0.1354], ["Mo", 0.6954, 0.1724, 0.0661], ["Te", 0.3634, 0.8372, 0.0018], ["Te", 0.362, 0.8404, 0.1357], ["Mo", 0.8629, 0.5062, 0.0667], ["Te", 0.5288, 0.1707, 0.9965], ["Te", 0.5301, 0.1739, 0.1348], ["Mo", 0.0298, 0.8406, 0.0676], ["Te", 0.6966, 0.5051, 0.9976], ["Te", 0.6947, 0.5044, 0.1346], ["Mo", 0.0295, 0.3392, 0.0667], ["Te", 0.6952, 0.0044, 0.9984], ["Te", 0.6962, 0.0069, 0.1357], ["O", 0.9368, 0.5888, 0.7912], ["La", 0.15, 0.6896, 0.3499], ["O", 0.7109, 0.9255, 0.3491], ["O", 0.7177, 0.1046, 0.5485], ["O", 0.3677, 0.7038, 0.3406], ["O", 0.973, 0.0662, 0.3378], ["O", 0.9554, 0.9361, 0.725], ["O", 0.8341, 0.6989, 0.7421], ["O", 0.7306, 0.2256, 0.3764], ["O", 0.5211, 0.39, 0.8809], ["O", 0.7539, 0.8213, 0.7949], ["O", 0.1427, 0.3172, 0.3363], ["O", 0.5852, 0.5095, 0.3872], ["O", 0.4879, 0.1321, 0.3486], ["La", 0.5849, 0.1214, 0.4901], ["Si", 0.0279, 0.8746, 0.5343], ["O", 0.2997, 0.1869, 0.5075], ["O", 0.7469, 0.0266, 0.7085], ["Si", 0.9712, 0.4752, 0.4559], ["O", 0.7564, 0.4577, 0.729], ["Si", 0.8415, 0.6177, 0.4995], ["O", 0.3175, 0.4738, 0.8308], ["Si", 0.9903, 0.2286, 0.8348], ["La", 0.3214, 0.7715, 0.7311], ["Si", 0.8288, 0.9651, 0.3138], ["O", 0.1341, 0.9516, 0.4905], ["Si", 0.8446, 0.7276, 0.33], ["O", 0.0902, 0.2295, 0.8732], ["O", 0.9389, 0.224, 0.392], ["O", 0.3031, 0.8864, 0.8847], ["O", 0.1129, 0.164, 0.4161], ["O", 0.5993, 0.1875, 0.6788], ["O", 0.1636, 0.3797, 0.6548], ["O", 0.8015, 0.7308, 0.3896], ["Si", 0.7575, 0.243, 0.8405], ["La", 0.1172, 0.2179, 0.5035], ["Si", 0.8841, 0.8375, 0.7727], ["Si", 0.2316, 0.6549, 0.4825], ["La", 0.122, 0.989, 0.3688], ["O", 0.188, 0.5801, 0.7784], ["O", 0.2579, 0.2906, 0.2555], ["O", 0.9865, 0.7536, 0.3348], ["O", 0.8057, 0.7909, 0.6184], ["La", 0.7052, 0.0987, 0.6367], ["O", 0.9121, 0.1078, 0.7986], ["O", 0.3702, 0.0149, 0.5249], ["Si", 0.1844, 0.491, 0.6132], ["Si", 0.6101, 0.4692, 0.3303], ["La", 0.9648, 0.1347, 0.7065], ["O", 0.7469, 0.9062, 0.5483], ["O", 0.7118, 0.5725, 0.4682], ["Si", 0.3875, 0.0172, 0.3864], ["Si", 0.8672, 0.2986, 0.4016], ["O", 0.9309, 0.5769, 0.4697], ["Si", 0.352, 0.2551, 0.2857], ["O", 0.2993, 0.4655, 0.7356], ["O", 0.0781, 0.3421, 0.7896], ["O", 0.8863, 0.0471, 0.6249], ["O", 0.8354, 0.042, 0.2614], ["O", 0.4871, 0.5388, 0.5426], ["O", 0.7273, 0.5966, 0.3059], ["Si", 0.0471, 0.1986, 0.3706], ["O", 0.4488, 0.7378, 0.2431], ["O", 0.8954, 0.2698, 0.864], ["O", 0.9114, 0.1142, 0.4982], ["Si", 0.8047, 0.5679, 0.77], ["O", 0.5002, 0.0028, 0.7528], ["Si", 0.7045, 0.4142, 0.5785], ["Si", 0.3566, 0.5198, 0.5191], ["La", 0.542, 0.6221, 0.7869], ["O", 0.2738, 0.1189, 0.8248], ["La", 0.2959, 0.2831, 0.8697], ["O", 0.2466, 0.7214, 0.4288], ["O", 0.2679, 0.9162, 0.3542], ["O", 0.8514, 0.847, 0.3001], ["O", 0.5791, 0.5645, 0.7125], ["La", 0.5742, 0.5973, 0.6289], ["O", 0.4909, 0.7663, 0.7691], ["O", 0.0643, 0.3309, 0.2439], ["O", 0.3084, 0.4067, 0.4775], ["O", 0.0411, 0.442, 0.592], ["O", 0.1932, 0.2198, 0.713], ["Si", 0.854, 0.9259, 0.5907], ["O", 0.606, 0.3236, 0.5365], ["O", 0.791, 0.3538, 0.5966], ["O", 0.957, 0.5314, 0.6618], ["O", 0.6438, 0.4522, 0.6251], ["O", 0.2898, 0.5107, 0.2754], ["La", 0.6772, 0.9745, 0.7865], ["O", 0.4739, 0.3923, 0.3037], ["O", 0.9631, 0.4536, 0.3919], ["La", 0.2676, 0.8343, 0.5997], ["O", 0.6631, 0.3728, 0.3366], ["O", 0.7847, 0.2552, 0.7798], ["O", 0.5916, 0.6938, 0.4399], ["La", 0.4861, 0.3768, 0.4786], ["O", 0.6665, 0.9831, 0.4662], ["Si", 0.9221, 0.4075, 0.6289], ["O", 0.7207, 0.3479, 0.862], ["O", 0.8083, 0.5548, 0.5554], ["O", 0.4466, 0.9489, 0.6579], ["O", 0.8966, 0.2931, 0.6678], ["Si", 0.612, 0.2515, 0.3731], ["O", 0.0456, 0.5561, 0.8893], ["Si", 0.478, 0.0601, 0.7], ["Si", 0.2226, 0.4701, 0.7874], ["O", 0.8596, 0.3265, 0.4637], ["La", 0.5315, 0.8249, 0.4011], ["Si", 0.286, 0.0537, 0.4912], ["O", 0.5356, 0.2879, 0.795], ["O", 0.4036, 0.1929, 0.2438], ["Si", 0.3292, 0.6588, 0.2819], ["La", 0.1755, 0.0044, 0.75], ["O", 0.2478, 0.461, 0.5639], ["O", 0.2076, 0.6729, 0.2709], ["Si", 0.1887, 0.3642, 0.2775], ["O", 0.3184, 0.0669, 0.4289], ["O", 0.4727, 0.9805, 0.4199], ["La", 0.5383, 0.3383, 0.7057], ["La", 0.4252, 0.0561, 0.8295], ["O", 0.3756, 0.1036, 0.7105], ["Si", 0.7657, 0.0255, 0.5126], ["O", 0.6417, 0.1033, 0.8524], ["O", 0.9103, 0.7673, 0.5023], ["La", 0.9515, 0.7236, 0.6578], ["O", 0.2507, 0.8729, 0.7849], ["La", 0.0983, 0.7378, 0.8484], ["O", 0.8832, 0.6416, 0.8971], ["Si", 0.6151, 0.3835, 0.8407], ["O", 0.9882, 0.9723, 0.5577], ["O", 0.2608, 0.6313, 0.6361], ["O", 0.3569, 0.641, 0.4938], ["Si", 0.6747, 0.6393, 0.4208], ["O", 0.3902, 0.3945, 0.657], ["O", 0.1531, 0.8182, 0.6792], ["O", 0.6994, 0.5318, 0.8161], ["La", 0.9467, 0.4314, 0.746], ["O", 0.2705, 0.1565, 0.3299], ["O", 0.1058, 0.5074, 0.4775], ["Si", 0.2664, 0.3605, 0.6893], ["O", 0.069, 0.8183, 0.5801], ["O", 0.2073, 0.717, 0.5309], ["O", 0.5785, 0.273, 0.4303], ["O", 0.9976, 0.8542, 0.8092], ["H", 0.446, 0.8056, 0.2258], ["H", 0.437, 0.1444, 0.2591], ["H", 0.7571, 0.0128, 0.2435], ["H", 0.9952, 0.2454, 0.2462], ["H", 0.8993, 0.5707, 0.8989], ["H", 0.3277, 0.8732, 0.9182], ["H", 0.0188, 0.4678, 0.8899], ["H", 0.8117, 0.6148, 0.8747]]}, "structure_after_r2scan": {"lattice_angstrom": [[12.271, 0.0, 0.0], [-6.135, 10.627, 0.0], [0.0, 0.0, 26.161]], "sites_fractional": [["Mo", 0.179, 0.621, 0.0688], ["Te", 0.86, 0.3032, 0.0051], ["Te", 0.8585, 0.3012, 0.1314], ["Mo", 0.3589, 0.9853, 0.0679], ["Te", 0.0278, 0.6366, 0.9983], ["Te", 0.0264, 0.6346, 0.1408], ["Mo", 0.1757, 0.1199, 0.0695], ["Te", 0.8601, 0.8037, 0.0061], ["Te", 0.8583, 0.8015, 0.1325], ["Mo", 0.3596, 0.4844, 0.0673], ["Te", 0.0242, 0.1346, 0.9977], ["Te", 0.0252, 0.136, 0.1408], ["Mo", 0.5405, 0.8013, 0.0677], ["Te", 0.1913, 0.4687, 0.9963], ["Te", 0.1951, 0.4701, 0.1398], ["Mo", 0.54, 0.3022, 0.0678], ["Te", 0.189, 0.9684, 0.9975], ["Te", 0.1929, 0.9692, 0.1409], ["Mo", 0.6784, 0.6212, 0.0681], ["Te", 0.3558, 0.2996, 0.006], ["Te", 0.3598, 0.3039, 0.1311], ["Mo", 0.8586, 0.9832, 0.0692], ["Te", 0.5274, 0.6357, 0.9958], ["Te", 0.5258, 0.6342, 0.1393], ["Mo", 0.6772, 0.1211, 0.0674], ["Te", 0.3593, 0.8023, 0.0057], ["Te", 0.3599, 0.8041, 0.1304], ["Mo", 0.8593, 0.4833, 0.0688], ["Te", 0.5254, 0.1364, 0.9958], ["Te", 0.5262, 0.1363, 0.1392], ["Mo", 0.04, 0.8021, 0.0696], ["Te", 0.6931, 0.4688, 0.997], ["Te", 0.6916, 0.4684, 0.1398], ["Mo", 0.041, 0.3027, 0.0687], ["Te", 0.6936, 0.9689, 0.9965], ["Te", 0.6897, 0.9684, 0.1391], ["O", 0.9546, 0.6284, 0.7912], ["La", 0.1393, 0.6854, 0.3474], ["O", 0.7029, 0.9217, 0.3456], ["O", 0.7032, 0.1039, 0.5495], ["O", 0.3598, 0.7017, 0.3433], ["O", 0.9619, 0.0574, 0.3381], ["O", 0.9535, 0.9628, 0.7306], ["O", 0.8353, 0.7281, 0.7461], ["O", 0.7218, 0.2245, 0.3768], ["O", 0.5294, 0.404, 0.8795], ["O", 0.7534, 0.8416, 0.8012], ["O", 0.1309, 0.306, 0.3393], ["O", 0.5748, 0.5099, 0.3828], ["O", 0.4806, 0.1297, 0.3483], ["La", 0.5753, 0.1207, 0.4897], ["Si", 0.0148, 0.871, 0.5329], ["O", 0.3033, 0.1855, 0.5061], ["O", 0.7515, 0.0508, 0.7093], ["Si", 0.9662, 0.4754, 0.4548], ["O", 0.7787, 0.5002, 0.7257], ["Si", 0.8382, 0.6209, 0.4933], ["O", 0.3285, 0.4928, 0.8315], ["Si", 0.9969, 0.2447, 0.836], ["La", 0.3301, 0.7892, 0.7329], ["Si", 0.8216, 0.9618, 0.3107], ["O", 0.1268, 0.9545, 0.492], ["Si", 0.8363, 0.7253, 0.3254], ["O", 0.0948, 0.2432, 0.875], ["O", 0.9236, 0.2131, 0.3933], ["O", 0.3218, 0.9284, 0.8884], ["O", 0.0963, 0.1496, 0.4175], ["O", 0.5975, 0.2011, 0.6741], ["O", 0.189, 0.4118, 0.6593], ["O", 0.7937, 0.7288, 0.3848], ["Si", 0.7744, 0.2742, 0.838], ["La", 0.107, 0.1973, 0.5052], ["Si", 0.8857, 0.8645, 0.778], ["Si", 0.2211, 0.652, 0.4829], ["La", 0.1151, 0.9841, 0.3663], ["O", 0.2126, 0.5762, 0.7608], ["O", 0.2449, 0.2827, 0.2564], ["O", 0.9792, 0.7534, 0.3307], ["O", 0.7998, 0.7995, 0.6199], ["La", 0.7238, 0.1318, 0.6374], ["O", 0.9105, 0.1228, 0.8014], ["O", 0.362, 0.0081, 0.5242], ["Si", 0.2061, 0.5251, 0.6201], ["Si", 0.6022, 0.4672, 0.3269], ["La", 0.9695, 0.1574, 0.71], ["O", 0.7403, 0.9117, 0.5503], ["O", 0.7067, 0.5696, 0.4627], ["Si", 0.3795, 0.0126, 0.3849], ["Si", 0.8588, 0.2951, 0.402], ["O", 0.9281, 0.5818, 0.4628], ["Si", 0.343, 0.2503, 0.2851], ["O", 0.3166, 0.4334, 0.7408], ["O", 0.0885, 0.349, 0.7885], ["O", 0.888, 0.0598, 0.6249], ["O", 0.8347, 0.0471, 0.2604], ["O", 0.4996, 0.5523, 0.5334], ["O", 0.7206, 0.5927, 0.3017], ["Si", 0.032, 0.1875, 0.3724], ["O", 0.4469, 0.7277, 0.2471], ["O", 0.908, 0.2949, 0.8633], ["O", 0.9032, 0.1218, 0.5014], ["Si", 0.8191, 0.5993, 0.7712], ["O", 0.5081, 0.0203, 0.7505], ["Si", 0.7148, 0.4256, 0.5772], ["Si", 0.3612, 0.5326, 0.52], ["La", 0.5504, 0.6387, 0.7857], ["O", 0.2821, 0.1441, 0.8229], ["La", 0.3024, 0.3007, 0.8724], ["O", 0.2121, 0.7128, 0.4304], ["O", 0.2617, 0.9138, 0.3511], ["O", 0.8402, 0.8427, 0.2949], ["O", 0.5827, 0.5832, 0.708], ["La", 0.5693, 0.6042, 0.624], ["O", 0.4987, 0.7826, 0.7684], ["O", 0.0543, 0.3292, 0.2481], ["O", 0.2896, 0.397, 0.4916], ["O", 0.0648, 0.4638, 0.5945], ["O", 0.1852, 0.2102, 0.6985], ["Si", 0.8497, 0.9349, 0.5923], ["O", 0.6102, 0.3282, 0.5381], ["O", 0.8101, 0.3745, 0.5965], ["O", 0.9761, 0.556, 0.6613], ["O", 0.6606, 0.4723, 0.6235], ["O", 0.282, 0.502, 0.2828], ["La", 0.6797, 0.9923, 0.7876], ["O", 0.468, 0.3889, 0.299], ["O", 0.962, 0.4482, 0.3911], ["La", 0.252, 0.8405, 0.6021], ["O", 0.6549, 0.3712, 0.3363], ["O", 0.8084, 0.2979, 0.778], ["O", 0.5894, 0.6957, 0.4375], ["La", 0.4814, 0.3784, 0.4813], ["O", 0.6621, 0.9871, 0.4664], ["Si", 0.9425, 0.4312, 0.6296], ["O", 0.7412, 0.3803, 0.8621], ["O", 0.8112, 0.5611, 0.5495], ["O", 0.4302, 0.9602, 0.6582], ["O", 0.9152, 0.3185, 0.6696], ["Si", 0.6031, 0.2505, 0.3731], ["O", 0.1007, 0.5991, 0.8662], ["Si", 0.4783, 0.0764, 0.6988], ["Si", 0.2377, 0.4684, 0.7833], ["O", 0.8494, 0.3281, 0.4632], ["La", 0.5317, 0.8274, 0.3999], ["Si", 0.2799, 0.0486, 0.4902], ["O", 0.5588, 0.3123, 0.7933], ["O", 0.3884, 0.1797, 0.2446], ["Si", 0.325, 0.6516, 0.2848], ["La", 0.1732, 0.0147, 0.7453], ["O", 0.3012, 0.5276, 0.5763], ["O", 0.2041, 0.6647, 0.2706], ["Si", 0.1781, 0.3566, 0.2808], ["O", 0.3072, 0.057, 0.4277], ["O", 0.4633, 0.9749, 0.4187], ["La", 0.5575, 0.363, 0.7051], ["La", 0.4319, 0.0831, 0.8246], ["O", 0.3856, 0.1276, 0.7163], ["Si", 0.7573, 0.0292, 0.5141], ["O", 0.6546, 0.1354, 0.8474], ["O", 0.902, 0.7711, 0.4964], ["La", 0.9327, 0.7244, 0.66], ["O", 0.252, 0.8889, 0.7854], ["La", 0.1089, 0.781, 0.8547], ["O", 0.886, 0.6501, 0.9002], ["Si", 0.6295, 0.4067, 0.8402], ["O", 0.9797, 0.9722, 0.5573], ["O", 0.2623, 0.6617, 0.6463], ["O", 0.3476, 0.6351, 0.4846], ["Si", 0.6676, 0.6374, 0.4166], ["O", 0.3991, 0.3924, 0.6525], ["O", 0.1354, 0.8466, 0.6801], ["O", 0.7096, 0.5549, 0.8161], ["La", 0.9776, 0.4726, 0.7493], ["O", 0.2672, 0.1585, 0.332], ["O", 0.0942, 0.5041, 0.4819], ["Si", 0.2755, 0.3575, 0.6852], ["O", 0.0487, 0.8063, 0.5777], ["O", 0.2191, 0.718, 0.5347], ["O", 0.5673, 0.2717, 0.43], ["O", 0.9988, 0.8818, 0.8146], ["H", 0.4342, 0.7764, 0.2212], ["H", 0.4151, 0.1267, 0.2611], ["H", 0.762, 0.0175, 0.2384], ["H", 0.9846, 0.2436, 0.248], ["H", 0.8562, 0.5602, 0.8975], ["H", 0.3528, 0.9037, 0.9175], ["H", 0.0654, 0.5188, 0.8828], ["H", 0.8291, 0.662, 0.8787]]}, "definitions": "The barrier for holes is the channel's valence edge less the insulator's, and that for electrons is the insulator's conduction edge less the channel's. By our own rule, the glass's valence edge passes over one filled level for every 20 anions, which in oxides usually puts it 0.2 to 0.7 eV under the highest, and with nitrogen can put it further. Its conduction edge passes over up to as many empty levels that are spread over fewer than ten atoms.", "run_times": ["r²SCAN and HSE06 on the channel in our DFT code, 2 runs (3 to 12 atoms): 17 to 235 s each on 16 vCPUs (AMD EPYC, Intel Xeon).", "melt, quench and vibrations of the glass with PET-MAD, 6 runs (112 atoms): 1,949 to 2,708 s each on 4 vCPUs (AMD EPYC).", "r²SCAN relaxation of the glass in our DFT code, 6 runs (112 atoms): 209 to 543 s each on 16 vCPUs (AMD EPYC).", "levels of the glass in our DFT code, once with HSE06 and twice with dielectric-dependent PBE0, 6 runs (112 atoms): 307 to 638 s each on 16 vCPUs (AMD EPYC).", "melt and quench of the film with PET-MAD, 16 runs (152 atoms): 1,329 to 2,670 s each on 4 vCPUs (AMD EPYC, Intel Xeon).", "relaxation of the sheet on the film with PET-MAD and D3, 16 runs (188 atoms): 580 to 954 s each on 4 vCPUs (AMD EPYC).", "r²SCAN+rVV10 relaxation of the stack in our DFT code, 16 runs (188 atoms): 109 to 526 s each on 16 vCPUs (AMD EPYC, Intel Xeon)."]}